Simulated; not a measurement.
{"formula": "CdSiAsP", "space_group": "I2_12_12_1", "property": "elastic stiffness", "method": {"name": "r²SCAN, from the stresses under strains of about 1% with the atoms relaxed, at 0 K", "program": "dft", "known_error": "In our tests of r²SCAN on semiconductors and insulators without moments, the bulk modulus was typically 6% from the measured one (167 crystals), and the shear modulus 4%, mostly too high (57)."}, "notes": ["The constants are the independent ones, in Voigt's notation, with x along a and y in the plane of a and b.", "The first three moduli are a polycrystal's, as Hill's means of Reuss's and Voigt's bounds, and they give the sound speeds and the Debye temperature. The hydrostatic bulk modulus is a single crystal's, in the limit of zero pressure. The minimum conductivity is Cahill's estimate of what vibrations alone would carry in the same solid fully disordered, at high temperature, and isn't the crystal's.", "An elastically stable crystal can still have unstable vibrations.", "The remaining notes are on the crystal's structure and ground state.", "The gap in r²SCAN is typically 20 to 30% too narrow, by our tests."], "structure": {"cell": {"a": 5.765, "b": 5.845, "c": 10.705}, "sites": [["Cd", "4c", 0, 0.25, 0.1172], ["Si", "4c", 0, 0.25, 0.6209], ["As", "4a", 0.2882, 0, 0.25], ["P", "4b", 0.25, 0.5486, 0]], "relaxed_in": "r²SCAN", "starting_structure": "a calculated one, made by putting other elements into a structure from the Materials Project or the Crystallography Open Database and relaxing it with the learned potential PET-OMat"}, "values": {"bulk_modulus_GPa": 75.1, "shear_modulus_GPa": 38.2, "young_modulus_GPa": 98.1, "poisson_ratio": 0.28, "elastically_stable": true, "elastic_constants_GPa": {"C11": 114, "C12": 53.5, "C13": 60.3, "C22": 116, "C23": 60.6, "C33": 98.3, "C44": 52.8, "C55": 51.7, "C66": 48.4}, "density_g_per_cm3": 4.54, "hydrostatic_bulk_modulus_GPa": 75.0, "bulk_modulus_bounds_GPa": [75.0, 75.2], "shear_modulus_bounds_GPa": [35.6, 40.8], "universal_anisotropy_index": 0.73, "bulk_over_shear_modulus": 1.96, "young_moduli_along_x_y_z_GPa": [73.5, 75.3, 54.9], "linear_compressibilities_along_x_y_z_per_TPa": [4.18, 4.0, 5.14], "longitudinal_sound_speed_km_per_s": 5.27, "transverse_sound_speed_km_per_s": 2.9, "mean_sound_speed_km_per_s": 3.24, "debye_temperature_K": 341, "minimum_lattice_thermal_conductivity_W_per_m_K": 0.77}, "ground_state": {"method": "r²SCAN", "program": "dft", "energy_above_hull_meV_per_atom": 6, "magnetic_order": "none"}, "run_times": {"this_property": ["r²SCAN relaxation in a fixed cell for the elastic constants, 6 runs (8 atoms, 5×5×5 k-mesh): from 16 s to 37 s (both of those: 5 steps) on 16 vCPUs, summing to 2.5 min.", "r²SCAN relaxation in a fixed cell for the elastic constants (8 atoms, 5×5×5 k-mesh, 3 steps): 22 s on 4 vCPUs (AMD EPYC).", "Together these used 42 vCPU-minutes."]}}